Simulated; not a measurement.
{"formula": "Cd2GeSiAs4", "space_group": "I-4", "property": "point defect", "of": {"defect": "Sb on Ge's site"}, "method": {"name": "r²SCAN+rVV10 supercell at one k-point, searched from several starting structures in PBEsol, corrected for its size, and set against HSE06's band edges", "program": "VASP 6.6.1, with our DFT code for the band edges and the permittivity, and pydefect 0.10.1 for the correction", "known_error": "Twenty donors' levels were 0.15 eV from measured ones on average, but the seven deeper than 0.1 eV were 0.4 off and the worst 1.4; formation energies were 0.5 eV off for Schottky and Frenkel pairs, nearly all in halides, and a like calculation of neutral oxygen vacancies was 0.8 eV off."}, "notes": ["Charges from +1 to −1 were calculated, in a supercell of 48 atoms whose images lie 10.9 Å apart. There, at one mean-value k-point, away from Γ, VASP relaxed eleven defect structures with PBEsol, and then, with r²SCAN+rVV10, the best at each charge that the defect held. A relaxation stops, often at its first step in the second functional, once it is predicted to gain under 4 meV more in the first or 8 meV in the second, and that gain is counted. One that runs out of steps may have up to 50 meV left. The size correction (after Kumagai and Oba) uses a static permittivity of 14.9 to 15.0 by axis.", "Only the nearest neighbours are listed, so longer bonds may be left out."], "caution": "The crystal's structure or ground state is in some doubt; see the notes after the results.", "values": {"host_band_gap_eV": 1.01, "stable_charges": [1, 0], "transition_levels": [{"charges": "+1/0", "above_valence_band_eV": 1.0, "below_conduction_band_eV": 0.01, "kind": "shallow donor"}], "formation_energy_with_fermi_level_at_valence_band_top_eV": {"+1": 0.21, "0": 1.22, "-1": 2.44}, "formation_energy_with_fermi_level_in_mid_gap_eV": 0.72, "growth_for_these_energies": {"favours_the_defect": "most", "chemical_potentials_from_elements_at_0_K_eV": {"Sb": 0.0, "Ge": -0.12}, "in_equilibrium_with": ["elemental Sb", "solid CdSiAs₂ from the Materials Project", "solid Cd₂GeAs₄ from the Materials Project"]}}, "structure": {"cell": {"a": 5.927, "c": 11.061}, "sites": [["Cd", "2a", 0, 0, 0], ["Cd", "2c", 0, 0.5, 0.25], ["Ge", "2b", 0, 0, 0.5], ["Si", "2d", 0, 0.5, 0.75], ["As", "8g", 0.2158, 0.2557, 0.6278]], "relaxed_in": "r²SCAN+rVV10", "starting_structure": "a calculated one from the Open Quantum Materials Database"}, "ground_state": {"method": "r²SCAN+rVV10", "program": "our DFT code", "energy_above_hull_meV_per_atom": 0, "magnetic_order": "none"}, "notes_on_the_results": {"notes": ["Aligned by the mean electrostatic potential, HSE06's valence-band top lies 0.16 eV below r²SCAN+rVV10's, and its conduction-band bottom 0.20 eV above r²SCAN+rVV10's, whose gap is 0.65 eV with the supercell's settings. Unless it is said below, a deep level stays put while those edges move, so its depth changes by that edge's shift.", "The level (+1/0) is shallow: no deeper state of its electron was found by a search that began in PBEsol, and a hydrogen-like model with a calculated band mass of 0.078 free-electron masses binds it by under 0.01 eV. No negative state was found to be stable in the gap (though the crossing (+1/−1) lies only 0.10 eV inside the conduction band).", "At a charge of +1, it has 4 As at 2.60 Å, where Ge had 4 As at 2.44 Å.", "At a charge of −1 it or the atoms near it can rearrange, but the best such structure that was found misses being stable by 0.21 eV where it comes nearest: it has 4 As at 2.65 to 2.73 Å, where Ge had 4 As at 2.44 Å, and lies 0.6 Å off the site, and one As atom has moved 0.8 Å away from the defect's site.", "The remaining notes are on the crystal's structure and ground state.", "At its size, the gap in r²SCAN+rVV10 is typically 20 to 40% too narrow, by our tests, and can be under half the real one."]}, "run_times": {"this_property": ["Our DFT code, r²SCAN single point, 2 runs (8 atoms): 8 s (4×4×4 k-mesh) and 16 s (200 k-points) on 4 vCPUs (AMD EPYC).", "Our DFT code, r²SCAN single point with band energies, 3 runs (8 atoms): from 13 s (128 k-points, bands at 3 k-points) to 30 s (128 k-points, bands at 97 k-points) on 4 vCPUs (AMD EPYC), summing to 56 s.", "Our DFT code, HSE06 single point with band energies (8 atoms, 75 k-points, bands at 2 k-points): 71 s on 16 vCPUs (AMD EPYC).", "Our DFT code, r²SCAN DFPT Γ-point phonons, permittivity and Born charges with their ground state (8 atoms, 200 k-points, further k-points of its own for the field's response): 2.4 min on 16 vCPUs (AMD EPYC).", "pydefect, finite-size charge corrections, 10 runs: 2 to 3 s each on 4 vCPUs (AMD EPYC), summing to 23 s.", "Its runs, timed or not, include those on the perfect crystal, and any on an element, but not those behind its hull of competing phases."]}}